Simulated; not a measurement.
{"formula": "Ba3Cu2RuO9", "space_group": "P-3m1", "property": "relaxed structure and formation energy", "method": {"name": "r²SCAN", "program": "dft", "known_error": "On oxides and halides in our tests, it missed measured formation enthalpies by 0.07 eV per atom and volumes by 1% on average. Its competing phases and elements may have used any of our builds. Put on one zero, their energies agreed within 0.13 meV per atom in nine of ten, but about one magnetic run in fifty ended in another state."}, "notes": ["A learned potential took the relaxation's first steps, and DFT finished it. No distortion of lower symmetry was looked for, except any that an order of spins or orbitals brings, so the crystal may be unstable against one.", "The hull is built from a list of measured and predicted phases of these elements, in the same method. Most of those were relaxed by a learned potential and then loosely by DFT, which in a few left the potential's cell as it was.", "In our tests the cohesive energies of 22 transition metals missed by 0.4 eV per atom on average, and a compound carries its elements' errors in proportion.", "The states at the Fermi level are averaged over about 0.1 eV.", "A label such as Ba1 counts that element's sites, in the structure's order.", "The formation energy is relative to bcc Ba, fcc Cu, hcp Ru and O₂ molecules.", "Our list of phases has no other structure of this formula, so none was compared.", "Without a U, r²SCAN can turn an insulating oxide or halide with moments into a metal.", "The calculation leaves out spin–orbit coupling, which is strong on Ru, and can change or remove the moments, and with them the order and any gap.", "r²SCAN can give a metal moments that are too large, or that the real one lacks, and can choose the wrong order."], "caution": "Some of these results are doubtful; see the notes after them.", "structure": {"cell": {"a": 5.627, "c": 6.963}, "sites": [["Ba", "1a", 0, 0, 0], ["Ba", "2d", "1/3", "2/3", 0.3267], ["Cu", "2d", "1/3", "2/3", 0.847], ["Ru", "1b", 0, 0, 0.5], ["O", "3e", 0.5, 0, 0], ["O", "6i", 0.1617, 0.8383, 0.6576]], "relaxed_in": "r²SCAN", "before_relaxation": {"source": "a calculated one from the Alexandria database", "space_group": "P-3m1", "cell": {"a": 5.719, "c": 7.099}, "sites": [["Ba", "1a", 0, 0, 0], ["Ba", "2d", "1/3", "2/3", 0.3249], ["Cu", "2d", "1/3", "2/3", 0.8511], ["Ru", "1b", 0, 0, 0.5], ["O", "3e", 0.5, 0, 0], ["O", "6i", 0.1603, 0.8397, 0.656]]}}, "values": {"formation_energy_eV_per_atom": -1.754, "energy_above_hull_meV_per_atom": 77, "cohesive_energy_eV_per_atom": 4.8, "band_gap_eV": 0.0, "states_at_fermi_level_per_eV_per_atom": 0.52, "unenhanced_sommerfeld_coefficient_mJ_per_K2_per_mol_of_atoms": 1.23, "density_g_per_cm3": 6.82, "volume_Å3_per_atom": 12.73, "magnetic_order": "ferrimagnetic", "kind_of_order_is_decided_in_this_method": false, "net_moment_μB_per_formula_unit": 1.82, "dimensions_of_bonding": 3, "is_polar": false, "nearest_neighbours_Å": {"Ru–O": 1.92, "Cu–O": 1.94, "Ba–O": 2.8}, "neighbours": {"Ba1": "12 O (6 at 2.81 and 6 at 2.86 Å) [BaO₁₂ cuboctahedron]", "Ba2": "12 O (3 at 2.80, 6 at 2.82 and 3 at 2.85 Å) [BaO₁₂ cuboctahedron]", "Cu": "6 O (3 at 1.94 and 3 at 2.13 Å) [CuO₆ octahedron, angles 86 to 93°]", "Ru": "6 O at 1.92 Å [RuO₆ octahedron]", "O1": "2 Cu at 1.94 Å (180° apart) and 4 Ba (2 at 2.80 and 2 at 2.81 Å)", "O2": "1 Ru at 1.92 Å, 1 Cu at 2.13 Å (Ru–O–Cu 177°) and 4 Ba (2 at 2.82, 1 at 2.85 and 1 at 2.86 Å)"}, "shortest_distances_of_other_pairs_Å": {"Ba–Cu": 3.34, "Ba–Ru": 3.47, "Cu–Cu": 3.89, "Ba–Ba": 3.97}, "lowest_mixture_of_other_formulas": [{"formula": "BaCu2O4", "space_group": "Cmmm", "share_of_atoms": 0.467, "formation_energy_eV_per_atom": -1.446, "structure_is_from": "our own calculations"}, {"formula": "Ba5Ru2O9(O2)", "space_group": "C2/c", "share_of_atoms": 0.3, "formation_energy_eV_per_atom": -2.271, "structure_is_from": "the Materials Project"}, {"formula": "Ba3Ru2O9", "space_group": "R-3c", "share_of_atoms": 0.233, "formation_energy_eV_per_atom": -2.036, "structure_is_from": "Alexandria"}], "energy_above_that_mixture_meV_per_atom": 77}, "notes_on_the_results": {"notes": ["Through its 12 O, Ba1 shares faces with 6 Ba, 6 Cu and 2 Ru, and corners with 12 Ba. Through its 12 O, Ba2 shares faces with 6 Ba, 5 Cu and 3 Ru, and corners with 12 Ba. Through its 6 O, Cu shares faces with 8 Ba, and corners with 3 Cu (Cu–O–Cu 180°) and 3 Ru. Through its 6 O, Ru shares faces with 8 Ba, and corners with 6 Cu.", "The magnetic order is undecided, since the lowest states are too close to rank with confidence.", "In its magnetic order, a distortion shifts atoms by up to 0.02 Å, which is averaged out in the structure that is given. Before that averaging, half of Cu has 6 O (3 at 1.95 and 3 at 2.11 Å) and half has 6 O (3 at 1.94 and 3 at 2.14 Å)."]}, "run_times": {"relaxation_and_ground_state": ["The learned potential PET-MAD, first guess at the structure, which DFT may not use (15 atoms): 11 s on 4 vCPUs (Intel Xeon).", "r²SCAN single point, 8 runs (15 atoms): from 10 s (144 k-points, light settings) to 24 s (144 k-points, spin-polarised, light settings) on 4 vCPUs (AMD EPYC), summing to 2.3 min.", "r²SCAN single point, 18 runs (spin-polarised): from 6 s (15 atoms, 5×5×5 k-mesh, light settings) to 28 s (15 atoms, 486 k-points) on 16 vCPUs (AMD EPYC), summing to 5.0 min.", "r²SCAN relaxation, 4 runs (spin-polarised): from 16 s (15 atoms, 243 k-points, 5 steps) to 32 s (30 atoms, 144 k-points, 5 steps) on 16 vCPUs (AMD EPYC), summing to 92 s.", "r²SCAN single point (15 atoms, 4×4×4 k-mesh, spin-polarised): 37 s on 4 vCPUs (AMD EPYC).", "r²SCAN single point with band energies (15 atoms, 486 k-points, bands at 131 k-points, spin-polarised): 51 s on 16 vCPUs (AMD EPYC).", "Together these used 2.2 vCPU-hours."]}}